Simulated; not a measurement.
{"formula": "AgCuZnSiTe4", "space_group": "I-4", "property": "point defect", "of": {"defect": "Sr on Ag's site"}, "method": {"name": "r²SCAN+rVV10 supercell at one k-point, searched from several starting structures in PBEsol, corrected for its size, and set against HSE06's band edges", "program": "VASP 6.6.1, with our DFT code for the band edges and the permittivity, and pydefect 0.10.1 for the correction", "known_error": "Twenty donors' levels were 0.15 eV from measured ones on average, but the seven deeper than 0.1 eV were 0.4 off and the worst 1.4; formation energies were 0.5 eV off for Schottky and Frenkel pairs, nearly all in halides, and a like calculation of neutral oxygen vacancies was 0.8 eV off."}, "notes": ["Charges from +1 to −1 were calculated, in a supercell of 48 atoms whose images lie 11.3 Å apart. There, at one mean-value k-point, away from Γ, VASP relaxed twelve defect structures with PBEsol, and then, with r²SCAN+rVV10, the best at each charge that the defect held. A relaxation stops, often at its first step in the second functional, once it is predicted to gain under 4 meV more in the first or 8 meV in the second, and that gain is counted. One that runs out of steps may have up to 50 meV left. The size correction (after Kumagai and Oba) uses a static permittivity of 11.1 to 11.9 by axis, from our DFT code's perturbation theory with r²SCAN. That functional gives this crystal a direct gap of only 0.48 eV, so the permittivity is a rough one, from a coarse k-mesh that avoids the points of high symmetry.", "Only the nearest neighbours are listed, so longer bonds may be left out.", "The remaining notes are on the crystal's structure and ground state.", "The ground state's two gaps alone don't show whether spin–orbit coupling has inverted the bands.", "r²SCAN+rVV10 puts Cu's and Ag's filled d levels too high, so such a compound's gap is typically 0.6 to 1.1 eV too narrow, and can close.", "With spin–orbit coupling a gap in r²SCAN+rVV10 is usually too narrow, unless the bands are inverted, so it needn't be nearer the real one than the gap without."], "values": {"host_band_gap_eV": 0.98, "stable_charges": [1, 0], "transition_levels": [{"charges": "+1/0", "above_valence_band_eV": 0.97, "below_conduction_band_eV": 0.01, "kind": "shallow donor"}], "formation_energy_with_fermi_level_at_valence_band_top_eV": {"+1": 1.91, "0": 2.88, "-1": 4.13}, "formation_energy_with_fermi_level_in_mid_gap_eV": 2.4, "growth_for_these_energies": {"favours_the_defect": "most", "chemical_potentials_from_elements_at_0_K_eV": {"Sr": -4.07, "Ag": -0.12}, "in_equilibrium_with": ["the phases into which the crystal would decompose, in its place", "solid Si₂Te₃ from our own calculations", "solid SiTe₂ (structure by analogy)", "solid Ag₈SiTe₆ from Alexandria", "solid SrTe from the Materials Project"]}}, "structure": {"cell": {"a": 6.038, "c": 12.176}, "sites": [["Ag", "2a", 0, 0, 0], ["Cu", "2b", 0, 0, 0.5], ["Zn", "2c", 0, 0.5, 0.25], ["Si", "2d", 0, 0.5, 0.75], ["Te", "8g", 0.228, 0.2461, 0.6266]], "relaxed_in": "r²SCAN+rVV10", "starting_structure": "a calculated one from the Open Quantum Materials Database"}, "ground_state": {"method": "r²SCAN+rVV10", "program": "our DFT code", "energy_above_hull_meV_per_atom": 28, "magnetic_order": "none"}, "notes_on_the_results": {"notes": ["Aligned by the mean electrostatic potential, HSE06's valence-band top lies 0.36 eV below r²SCAN+rVV10's, and its conduction-band bottom 0.16 eV above r²SCAN+rVV10's, whose gap is 0.46 eV with the supercell's settings. These values leave out spin–orbit coupling, which narrows the ground state's gap by 0.17 eV. Unless it is said below, a deep level stays put while those edges move, so its depth changes by that edge's shift.", "The level (+1/0) is shallow: no deeper state of its electron was found by a search that began in PBEsol, and a hydrogen-like model with a calculated band mass of 0.13 free-electron masses binds it by roughly 0.013 eV. No negative state was found to be stable in the gap (though the crossing (+1/−1) lies only 0.12 eV inside the conduction band).", "At a charge of +1, it has 4 Te at 3.08 Å, where Ag had 4 Te at 2.72 Å.", "At a charge of −1 it or the atoms near it can rearrange, but the best such structure that was found misses being stable by 0.26 eV where it comes nearest: it has 5 Te at 3.04 to 3.32 Å and 1 Cu at 3.26 Å, where Ag had 4 Te at 2.72 Å, and lies 0.8 Å off the site, and one Te atom has moved 1.1 Å towards the defect's site.", "These energies put the crystal 28 meV per atom above its competing phases of other formulas, which is within the functional's error, so it is taken as level with them, which narrows the chemical potentials' range or fixes them.", "At a charge of −1 the extra electrons spread widely from each of the search's usual starting structures that settled in PBEsol, whose conduction band lies too low. So four distorted starting structures were relaxed again at a k-point where that band lies 0.37 eV higher. The lowest structure that kept those electrons localised was relaxed in r²SCAN+rVV10 at the usual k-point, and kept them there too."]}, "run_times": {"this_property": ["Our DFT code, r²SCAN single point, 2 runs (8 atoms): 7 s (4×4×4 k-mesh) and 31 s (200 k-points) on 4 vCPUs (Intel Xeon).", "Our DFT code, r²SCAN single point with band energies, 3 runs (8 atoms): from 6 s (5×5×5 k-mesh, bands at 3 k-points) to 46 s (5×5×5 k-mesh, bands at 97 k-points) on 4 vCPUs, summing to 63 s.", "Our DFT code, HSE06 single point with band energies (8 atoms, 75 k-points, bands at 2 k-points): 2.1 min on 16 vCPUs (AMD EPYC).", "Our DFT code, HSE06 single point (8 atoms, 75 k-points): 58 s on 16 vCPUs (AMD EPYC).", "Our DFT code, r²SCAN DFPT permittivity and Born charges with their ground state (8 atoms, 4×4×4 k-mesh): 3.7 min on 16 vCPUs (AMD EPYC).", "Our DFT code, r²SCAN DFPT Γ-point phonons with their ground state (8 atoms, 4×4×4 k-mesh): 13 min on 16 vCPUs (AMD EPYC).", "pydefect, finite-size charge corrections, 12 runs: 2 to 5 s each on 4 vCPUs (AMD EPYC), summing to 43 s.", "Its runs, timed or not, include those on the perfect crystal, and any on an element, but not those behind its hull of competing phases."]}}